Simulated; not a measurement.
{"formula": "K2NiF4", "space_group": "I4/mmm", "property": "electric field gradients and quadrupole couplings", "method": {"name": "r²SCAN+U (U = 2.4 eV on Ni)", "program": "our DFT code", "known_error": "In our tests on 74 crystals, none a known magnet or with a U, 83 quadrupole couplings lay typically 10% from the measured ones, but small ones can be far off, and in four salts with nearly degenerate d orbitals Fe's Mössbauer splittings were mostly 1.6 to 3 times too large."}, "notes": ["The gradients are for atoms at rest. Vzz is the tensor's principal value of largest size. A coupling is the size of eQVzz/h, for the isotope's tabulated quadrupole moment Q (Stone, IAEA, INDC(NDS)-0833, 2021). A site's number counts its element's sites in the structure's order.", "The gradient at Ni is less sure than the known error says. In our repeats of gradients over 0.3 × 10²¹ V/m² that passed our other checks, our DFT code's and VASP's sizes differed by over a quarter at 17 of 48 sites of Ni and 12 of 44 of Ir, against 4% of all others.", "The gradients are those of the magnetic state, whose order, uneven filling of the orbitals or slight distortion can give a site a gradient or an asymmetry that the structure's symmetry forbids. Where it makes a site's atoms differ, the largest is given. An NQR line leaves out the hyperfine field of that order, which would split it.", "The remaining notes are on the crystal's structure and ground state.", "In our tests on five chlorides and bromides, the gap in r²SCAN with a U was up to 1.5 eV too narrow. We have tested no fluoride, whose gap may be several eV too narrow.", "r²SCAN+U can choose the wrong magnetic order, or give one to a crystal that really has none."], "structure": {"cell": {"a": 4.01, "c": 13.039}, "sites": [["K", "4e", 0, 0, 0.3548], ["Ni", "2a", 0, 0, 0], ["F", "4c", 0, 0.5, 0], ["F", "4e", 0, 0, 0.1539]], "relaxed_in": "r²SCAN+U (U = 2.4 eV on Ni)", "starting_structure": "a measured one from the Crystallography Open Database"}, "values": {"sites": {"K": {"Vzz_1e21_V_per_m2": -0.7, "asymmetry": 0.0, "Vzz_axis": "along c (towards a neighbouring F)", "isotope": "39K", "quadrupole_coupling_size_MHz": 1.02, "highest_NQR_line_MHz": 0.508}, "Ni": {"Vzz_1e21_V_per_m2": -2.09, "asymmetry": 0.0, "isotope": "61Ni", "quadrupole_coupling_size_MHz": 8.17, "highest_NQR_line_MHz": 4.09}, "F1": {"Vzz_1e21_V_per_m2": 10.2, "asymmetry": 0.05}, "F2": {"Vzz_1e21_V_per_m2": 5.6, "asymmetry": 0.0}}}, "ground_state": {"method": "r²SCAN+U", "program": "our DFT code", "energy_above_hull_meV_per_atom": 0, "magnetic_order": "antiferromagnetic"}, "run_times": {"this_property": ["Our DFT code, r²SCAN+U single point with electric field gradients (14 atoms, 200 k-points, spin-polarised): 24 s on 16 vCPUs (Intel Xeon)."]}}